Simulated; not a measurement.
{"film": "amorphous In–Ga–Zn oxide (In:Ga:Zn = 2:1:1)", "defect": "an oxygen vacancy", "series": "Oxygen vacancies in amorphous In–Ga–Zn oxide (In:Ga:Zn = 2:1:1), from site to site", "method": "Plane-wave PAW DFT in our DFT code, at the one k-point (¼, ¼, ¼) and at the film's own fixed lattice. r²SCAN found the structures, with the middle of a smooth cutoff at 330 eV in the searches and then at 540 eV. HSE06, DD-PBE0 and HISS are single points at those structures, at 510 eV. DD-PBE0 has 1/ε∞ = 0.267 of exact exchange, by the film's calculated ε∞, and HISS is a double range-separated hybrid. An even number of electrons was relaxed without spin, and then tested for a lower magnetic state in r²SCAN, but in the hybrids only at saddles with a narrow gap. \"HSE06, relaxed\" is no single point, but has each structure converged again in HSE06. At each charge DFT relaxed starting structures about the site, and for a full shell that stayed there a learned potential proposed more. The lowest form at the site was taken, which needn't be the lowest in the cell. Where hops were searched, it then settled, step by step, into any lower minimum that it reaches with its electrons kept, either over less than 0.2 eV or, if that minimum is no hop away, by a way no higher than its lowest hop. Values are for the settled form unless they say otherwise. A vacancy lies at that O site of the perfect film which is left over when all O are matched to those by the least movement, so it can move while trapped electrons stay on some of the same metals. An ionised one often settles at another site, and its main level then includes that move. Annealing, which wasn't done, would let an ionised one find lower sites and the glass close up further about it, and so raise its levels. A formation energy has the Fermi level at the conduction edge, counts O from ½O₂ and H from ½H₂ at rest, and has Kumagai and Oba's correction for a charge's images. A level (q/q′) is the Fermi level at which those charges tie. Levels are counted from the same method's conduction edge in the perfect cell, with its atoms at rest, so a negative one is in the gap and a positive one in the band. That edge is at Γ, from a 2×2×2 mesh. Electrons that spread over more than a quarter of the atoms are the band's, and give no value. Atoms' shares and charges, lengths and harmonic wavenumbers are r²SCAN's. A free energy adds the ideal gas and three modes for each atom that comes or goes, and no other change in the film's vibrations or edges. To see whether the glass itself had relaxed, each full shell's form was undone, with any missing O put back in the best of up to 25 holes. A form one hop away wasn't, and may include such a gain. It's the end of one of the lowest few hops, and others may end lower. In, Ga and Zn count as bonded to O within 2.65, 2.35 and 2.5 Å, and to H within 2.45, 2.2 and 2.25. A bond to O is broken or made if it passes that by 0.15 Å on both sides. Coordinates are in Å from the O, the vacant site, the H or the middle of two H.", "film's_making": "The film is modelled by 8 cubic, periodic and stoichiometric cells of 171 atoms, with no surface and no hydrogen of their own. A learned potential cooled each from a melt, at 10 K/ps from 1,900 to 700 K, at no pressure. r²SCAN relaxed the cells to zero pressure, though a cube keeps a shear stress of about 1 GPa, and aged them: it put a vacancy (neutral, and +2) or a proton at each O, or a hydride beside each metal atom, relaxed, undid that and relaxed again, and kept any form that was over 0.04 eV lower with no O–O or metal–metal bond. A wider search can still find lower ones. A sputtered or ALD film isn't made so, and its structure may differ.", "known_errors": "At 34 sites r²SCAN's search was repeated with twice the effort and another seed. Of their 60 forms, 49 kept their energy within 0.05 eV. Seven came out lower, by up to 0.4 eV (about 30% of r²SCAN's gap), and four higher, by up to 0.75. Forms in five compositions were relaxed again in cells eight times as large, in r²SCAN at the lower cutoff and with no new search. Some bare vacancies then gave their electrons to the band, and fell by 0.4 to 1.5 eV (30% of r²SCAN's gap or more), so the small cell can hold forms that a film wouldn't. They were all three neutral ones whose filled level lay within 0.3 eV of the conduction edge, three of 13 from there to 0.7, and seven of nine at +1 within 0.6, but none of 13 deeper forms. With electrons kept at the defect, 39 levels moved by 0.05 eV (root mean square; 4% of that gap), and 81 formation energies by 0.06, but 20 others, in which more than five atoms move over 0.5 Å, by 0.18 (15%). At the same structures, 16 r²SCAN levels differed in VASP by 0.04 eV, and 40 formation energies by 0.07 (root mean squares; 3 and 5% of the gap). From each method's conduction edge, 29 levels lay on average 0.57 eV higher in r²SCAN than in the RPA with G₀W₀'s edge, and 0.40 higher in HSE06 (19 and 14% of G₀W₀'s gap). DD-PBE0's and HISS's differed from the RPA's by 2 and 5% of it (root mean squares), though their gaps are 17% wider. Where the ionised vacancy barely stays at its site, how far it settles depends on the search. ", "lab_check": "We found no measured thermodynamic level or formation energy of this defect in an amorphous film, so those and their trends with composition are unchecked. In crystalline ZnO, each method makes the vacancy deep, with no stable +1 charge, as is observed. Its filled level's depth there was 32% (1.0 eV) less than its absorption peak's energy in HSE06, which misses our bar of 0.8 eV, and 9 to 11% less in DD-PBE0 and HISS. With no bar set, 53 neutral vacancies' filled levels in amorphous InGaZnO₄ were compared with the mean optical depths of states in two sorts of transistor, which were put down to vacancies only by comparison with DFT. On average HSE06's were 17 and 31% too shallow, DD-PBE0's 36 and 13% too deep, and HISS's within 15%. HSE06's gap of amorphous InGaZnO₄ is 21% under measured ones, and DD-PBE0's and HISS's are 8 to 9% over.", "cell": {"atoms": "In36 Ga18 Zn18 O99", "side_Å": 13.0, "film's_density_g/cm³": 6.1}, "site": "cell 3, site 140 (GaZn2), an O that was chosen at random, apart from its cell's others", "that_O_in_the_perfect_film": {"its_metals_(and_how_many_O_each_has)": "Ga at 1.81 Å (4 O), Zn at 1.93 Å (4 O), Zn at 1.98 Å (4 O)", "Bader_charge_e": -1.31, "electron's_potential_energy_over_the_mean_at_O_eV": -0.02, "atoms_within_3.5_Å_xyz": "O 0.00 0.00 0.00; Ga -0.82 -0.24 -1.59; Zn 0.89 1.71 0.10; Zn -0.24 -0.86 1.77; Zn 2.51 -0.94 0.28; O 2.69 0.98 0.00; O 1.33 -2.16 1.45; O -2.49 -1.17 -1.26; O -0.06 -1.61 -2.63; O -1.31 1.22 -2.58; O -1.59 -2.17 1.76; O -0.39 0.45 3.20; O 0.29 3.23 -0.90; O 0.79 2.75 1.82; Zn -3.02 -1.55 0.68"}, "cell's_gap_eV": {"r²SCAN": 1.32, "HSE06": 2.39, "DD-PBE0": 3.25, "HISS": 3.36, "HSE06, relaxed": 2.46}, "calculated_static_permittivity_in_the_correction": 13.8, "charges": [{"charge": "+2", "starting_structures": "27, of which 4 went to another place or bonding", "has_settled_at_another_O_site": {"its_metals_(and_how_many_O_each_has)": "Zn at 2.01 Å (4 O), In at 2.14 Å (5 O), In at 2.20 Å (6 O), In at 2.21 Å (5 O)", "Bader_charge_e": -1.3, "electron's_potential_energy_over_the_mean_at_O_eV": 0.24}, "from_the_chosen_site_Å": 3.39, "film's_change": {"furthest_move": "O by 2.48 Å", "move_over_0.5_Å": "13 O, 1 In, 1 Ga and 1 Zn", "bonds_broken": "8 In–O", "bonds_made": "4 In–O, 1 Ga–O and 5 Zn–O"}, "atoms_within_3.5_Å_xyz": "O 0.07 0.26 1.90; In 0.49 -1.63 1.21; O -0.62 0.51 -2.07; In -0.06 2.17 -1.10; O 0.04 -2.41 -0.67; Zn 0.24 -1.22 -2.22; O 2.44 -0.94 0.76; In -1.85 1.02 1.80; O -2.98 0.04 0.26; Zn 1.54 1.43 2.22; O -1.40 2.66 0.62; O 1.28 2.81 0.39; Zn 3.06 0.00 -0.77; O 2.25 1.53 -1.75; O -1.67 -2.35 1.65; O 2.08 -1.77 -2.15", "formation_energy_eV": {"r²SCAN": 3.23, "HSE06": 3.37, "DD-PBE0": 4.14, "HISS": 4.49, "HSE06, relaxed": 3.54}, "of_which_the_images'_correction_in_r²SCAN_eV": 0.27, "a_lower_form_one_hop_away": {"hop": "the vacancy moves", "barrier_in_r²SCAN_eV": 0.74, "formation_energy_eV": {"r²SCAN": 2.93, "HSE06": 3.04, "DD-PBE0": 3.8, "HISS": 4.05, "HSE06, relaxed": 3.2}}, "formation_energy_at_the_chosen_site,_before_it_settles_eV": {"r²SCAN": 3.28, "HSE06": 3.33, "DD-PBE0": 4.1, "HISS": 4.39, "HSE06, relaxed": 3.49}}, {"charge": "+1", "starting_structures": "5, of which 2 gave electrons to the conduction band", "trapped_electrons": {"of_the_highest_filled_level": "Ga with 3 O has 34% (and gains 0.54 e), Zn with 3 O has 13% (and gains 0.14 e)", "closest_of_those_metals": "Ga–Zn at 2.98 Å, against 3.10 in the perfect film"}, "film's_change": {"furthest_move": "Zn by 1.06 Å", "move_over_0.5_Å": "1 Zn and 1 O", "bonds_broken": "1 Zn–O", "bonds_made": "1 Ga–O and 2 Zn–O"}, "trapped_electrons'_Kohn–Sham_level_eV": {"r²SCAN": -0.98, "HSE06": -1.61, "DD-PBE0": -2.43, "HISS": -2.3, "HSE06, relaxed": -1.54}, "formation_energy_eV": {"r²SCAN": 3.91, "HSE06": 3.97, "DD-PBE0": 4.37, "HISS": 4.68, "HSE06, relaxed": 4.06}, "of_which_the_images'_correction_in_r²SCAN_eV": 0.1}, {"charge": "0", "starting_structures": "31, of which 4 gave electrons to the conduction band", "trapped_electrons": {"of_the_highest_filled_level": "Ga with 3 O has 26% (and gains 0.80 e), Zn with 3 O has 20% (and gains 0.36 e)", "closest_of_those_metals": "Ga–Zn at 2.48 Å, against 3.10 in the perfect film"}, "film's_change": {"furthest_move": "Zn by 1.04 Å", "move_over_0.5_Å": "1 Zn and 1 O", "bonds_made": "1 Ga–O and 2 Zn–O"}, "atoms_within_3.5_Å_xyz": "Zn 0.64 1.49 -0.07; Ga -0.66 -0.09 -1.48; O 2.56 0.98 -0.06; Zn 2.58 -0.91 0.37; O -2.39 -1.10 -1.21; O 1.36 -2.10 1.49; O -0.01 -1.57 -2.55; Zn 0.00 -1.29 2.71; O -1.31 -2.29 1.67; O 0.69 2.61 1.64; O -1.40 1.17 -2.71; Zn -2.84 -1.61 0.69; O 0.28 3.19 -1.04; O -0.47 0.47 3.39", "trapped_electrons'_Kohn–Sham_level_eV": {"r²SCAN": -0.73, "HSE06": -1.34, "DD-PBE0": -2.13, "HISS": -1.91, "HSE06, relaxed": -1.36}, "formation_energy_eV": {"r²SCAN": 3.49, "HSE06": 3.38, "DD-PBE0": 3.43, "HISS": 3.87, "HSE06, relaxed": 3.42}, "a_lower_form_one_hop_away": {"hop": "the vacancy moves", "barrier_in_r²SCAN_eV": 1.67, "formation_energy_eV": {"r²SCAN": 3.4, "HSE06": 3.26, "DD-PBE0": 3.31, "HISS": 3.77, "HSE06, relaxed": 3.23}}}], "level_(+2/0)_from_the_conduction_edge_eV": {"r²SCAN": 0.13, "HSE06": 0.01, "DD-PBE0": -0.36, "HISS": -0.31, "HSE06, relaxed": -0.06}, "that_level_with_the_lower_forms_one_hop_away_eV": {"r²SCAN": 0.24, "HSE06": 0.11, "DD-PBE0": -0.24, "HISS": -0.14, "HSE06, relaxed": 0.01}, "stable_charge_at_the_conduction_edge,_before_any_hop": {"r²SCAN": "+2", "HSE06": "+2", "DD-PBE0": "0", "HISS": "0", "HSE06, relaxed": "0"}, "those_methods_agree_on_it": false, "levels_with_every_charge_at_the_chosen_site_eV": {"(+2/0)": {"r²SCAN": 0.1, "HSE06": 0.03, "DD-PBE0": -0.34, "HISS": -0.26, "HSE06, relaxed": -0.03}, "(+2/+1)": {"r²SCAN": 0.62, "HSE06": 0.64, "DD-PBE0": 0.27, "HISS": 0.29, "HSE06, relaxed": 0.57}, "(+1/0)": {"r²SCAN": -0.42, "HSE06": -0.59, "DD-PBE0": -0.94, "HISS": -0.81, "HSE06, relaxed": -0.63}}, "correlation_energy_U_there,_the_second_electron's_level_less_the_first's_eV": {"r²SCAN": -1.04, "HSE06": -1.23, "DD-PBE0": -1.21, "HISS": -1.09, "HSE06, relaxed": -1.2}, "notes": ["At charge +2, the film doesn't go back once the defect is undone, but in r²SCAN stays 1.56 eV over where it began.", "In relaxed HSE06, the other charge is the stable one after that hop."], "note_on_the_runs": "A run of rough relaxations has up to four, with the time of all and the steps of the longest.", "run_times": ["rough r²SCAN relaxations of a search, in our DFT code, 41 runs (170 to 171 atoms): 52 to 1,253 s each on 8 vCPUs (AMD EPYC, Intel Xeon).", "relaxations with a learned potential, and not DFT, 2 runs (170 atoms): 6 s each on one shared H100.", "r²SCAN relaxation and single point, in our DFT code, 6 runs (170 to 171 atoms): 211 to 418 s each on 8 vCPUs (AMD EPYC).", "single points in HSE06, DD-PBE0, HISS, with the search for lower states, in our DFT code, 5 runs (170 to 171 atoms): 39 to 143 s each on one H200.", "HSE06 relaxation and single point, in our DFT code, 5 runs (170 to 171 atoms): 20 to 61 s each on one H200.", "rough r²SCAN relaxations of a search, in our DFT code, 3 runs (170 atoms): 281 to 740 s each on 4 vCPUs (Intel Xeon).", "the molecule O₂ in each method, in our DFT code (2 atoms): 291 s on 8 vCPUs (AMD EPYC).", "r²SCAN force constants by finite differences, in our DFT code (171 atoms): 350 s on 8 vCPUs (AMD EPYC).", "single points in r²SCAN, HSE06, DD-PBE0, HISS, with the search for lower states, in our DFT code (171 atoms): 134 s on one H200.", "single points in HSE06, with the search for lower states, in our DFT code (171 atoms): 36 s on one H200."]}